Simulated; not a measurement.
{"formula": "Sr8Bi4H2O", "space_group": "I4/mmm", "property": "refractive index and optical absorption", "method": {"name": "r²SCAN with spin–orbit coupling, by independent particles, with the shift that would give HSE06's gap without the coupling, and without excitons, local fields or phonons", "program": "dft", "known_error": "In our tests it missed 15 measured gaps of compounds of Tl, Pb or Bi by 0.4 eV on average, mostly too low, and eight refractive indices were 4% too high."}, "notes": ["Each transition is smeared by 0.1 eV, which limits how well an onset is placed.", "The remaining notes are on the crystal's structure and ground state.", "Without spin–orbit coupling, the gap in r²SCAN+rVV10 of a compound of Pb, Bi or Po can be far wider than the real one, as it is in PbTe and Bi₂Te₃.", "With spin–orbit coupling a gap in r²SCAN+rVV10 is usually too narrow, so it needn't be nearer the real one than the gap without."], "caution": "Some of these results are doubtful; see the notes after them.", "values": {"refractive_index_at_long_wavelengths": 2.93, "electronic_permittivity": 8.57, "refractive_index_at_589_nm": 3.62, "refractive_index_at_589_nm_by_polarisation": {"across c": 3.58, "along c": 3.7}, "birefringence_at_long_wavelengths": 0.08, "birefringence_at_589_nm": 0.111, "abbe_number": null, "onset_of_direct_absorption_at_1_per_μm_eV": 1.16, "onset_above_band_gap_eV": 0.15, "onset_of_direct_absorption_at_10_per_μm_eV": 2.0, "direct_absorption_at_589_nm_per_μm": 12, "efficiency_of_an_ideal_solar_cell_0.5_μm_thick_by_direct_absorption_percent": 27.3}, "structure": {"cell": {"a": 4.951, "c": 36.066}, "sites": [["Sr", "4c", 0, 0.5, 0], ["Sr", "4d", 0, 0.5, 0.25], ["Sr", "4e", 0, 0, 0.0827], ["Sr", "4e", 0, 0, 0.3396], ["Bi", "4e", 0, 0, 0.1788], ["Bi", "4e", 0, 0, 0.4326], ["O", "2a", 0, 0, 0], ["H", "4e", 0, 0, 0.2714]], "relaxed_in": "r²SCAN+rVV10", "starting_structure": "a calculated one, made by putting other elements into a structure from the Materials Project or the Crystallography Open Database and relaxing it with the learned potential PET-OMat"}, "ground_state": {"method": "r²SCAN+rVV10", "program": "dft", "energy_above_hull_meV_per_atom": 3, "magnetic_order": "none"}, "notes_on_the_results": {"notes": ["Every transition is moved up by 0.18 eV, which without the coupling would make the least direct gap 1.52 eV, as in HSE06. The coupling narrows r²SCAN's least direct gap by 0.48 eV, to 0.86 eV, which the shift makes 1.04 eV. It narrows r²SCAN's band gap by 0.48 eV, and the same change turns the 1.50 eV in HSE06 into 1.02 eV.", "Some polarisation reaches 1 per μm at 1.13 eV, and at 1.64 eV all of them do, a spread of 0.52 eV. By axis, it is first reached at 1.13 eV across c and 1.64 eV along c.", "Up to 8 eV, the mean ε₂, smoothed by 0.1 eV, has a peak of 11 at 3.0 eV.", "Light of 589 nm lies above the direct gap, so the index there is the real part of a complex one, which we haven't tested and which can change fast with the wavelength. The mean index rises by 0.1744 from 656 to 486 nm, for an Abbe number of 15.0, which doesn't count, since the crystal absorbs at or near those wavelengths.", "Sunlight (AM1.5G) offers 47.3 mA/cm² above the band gap of 1.02 eV, of which a film 500 nm thick on a mirror, with no reflection at its front, absorbs 41.1. With only the radiative loss of a perfect absorber with that gap, a film's efficiency would be 27.3%.", "Without the coupling, by the same functional and shift, absorption would reach 1 per μm at 1.61 eV, which is 0.11 eV above its band gap of 1.50 eV; the spread between polarisations would be 0.49 eV; at 589 nm the absorption would be 6.9 per μm and the index 3.51; a film's efficiency would be 28.2%."]}, "run_times": {"this_property": ["r²SCAN single point, 2 runs (15 atoms): 12 s (25 k-points) and 21 s (81 k-points) on 4 vCPUs (Intel Xeon).", "r²SCAN single point with band energies, 2 runs (15 atoms, 25 k-points): 17 s (bands at 12 k-points) and 29 s (bands at 32 k-points) on 4 vCPUs (Intel Xeon).", "HSE06 single point with band energies (15 atoms, 49 k-points, bands at 3 k-points): 27 s on 16 vCPUs (AMD EPYC).", "r²SCAN+SOC single point with band energies (15 atoms, 25 k-points, with a search for the band edges over many further k-points): 19 s on 16 vCPUs (AMD EPYC).", "r²SCAN+SOC single point with independent-particle optics (15 atoms, 81 k-points, 2,187-point k-mesh for the optics, 384 bands): 21 min on 16 vCPUs (Intel Xeon).", "r²SCAN single point with independent-particle optics (15 atoms, 81 k-points, 2,187-point k-mesh for the optics, 192 bands): 1.8 min on 16 vCPUs (Intel Xeon).", "r²SCAN single point with independent-particle optics (15 atoms, 49 k-points, 192 bands, k·p interpolation between the k-points): 1.9 min on 4 vCPUs (Intel Xeon).", "Together these used 6.4 vCPU-hours."]}}